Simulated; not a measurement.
{"formula": "Ba4PtAu", "space_group": "C2/c", "property": "relaxed structure and formation energy", "method": {"name": "r²SCAN+rVV10", "program": "our DFT code", "known_error": "On layered crystals in our tests, it missed measured formation enthalpies by 0.08 eV per atom and volumes by 1.9% on average. Its competing phases and elements may have used any of our builds. Put on one zero, their energies agreed within 0.13 meV per atom in nine of ten, but about one magnetic run in fifty ended in another state."}, "notes": ["A learned potential took the relaxation's first steps, and DFT finished it. No distortion of lower symmetry was looked for, except any that an order of spins or orbitals brings, so the crystal may be unstable against one.", "The values with spin–orbit coupling rest on a further run, with no atom moved. All the others leave it out. In our tests on six compounds, our DFT code and VASP differed by 0.01 eV per atom on average in the coupling's effect on the formation energy.", "The hull is built from a list of measured and predicted phases of these elements, in the same method. Most of those were relaxed by a learned potential and then loosely by DFT, which in a few left the potential's cell as it was.", "In our tests the cohesive energies of 22 transition metals missed by 0.4 eV per atom on average, and a compound carries its elements' errors in proportion.", "The states at the Fermi level are averaged over about 0.1 eV.", "A label such as Ba1 counts that element's sites, in the structure's order.", "The formation energy is relative to bcc Ba, fcc Pt and fcc Au.", "Our list of phases has no other structure of this formula, so none was compared."], "caution": "Some of these results are doubtful; see the notes after them.", "values": {"formation_energy_eV_per_atom": -0.575, "energy_above_hull_meV_per_atom": 33, "cohesive_energy_eV_per_atom": 3.71, "band_gap_eV": 0.0, "states_at_fermi_level_per_eV_per_atom": 0.74, "unenhanced_sommerfeld_coefficient_mJ_per_K2_per_mol_of_atoms": 1.75, "density_g_per_cm3": 5.69, "volume_Å3_per_atom": 45.8, "magnetic_order": "none", "formation_energy_with_spin_orbit_eV_per_atom": -0.547, "band_gap_with_spin_orbit_eV": 0.0, "states_at_fermi_level_with_spin_orbit_per_eV_per_atom": 0.76, "dimensions_of_bonding": 2, "is_polar": false, "nearest_neighbours_Å": {"Ba–Pt": 3.06, "Ba–Au": 3.2}, "neighbours": {"Ba1": "1 Pt at 3.06 Å and 1 Au at 3.20 Å (Pt–Ba–Au 96°)", "Ba2": "2 Pt at 3.14 and 3.18 Å and 2 Au at 3.28 and 3.30 Å", "Pt": "6 Ba (2 at 3.06, 2 at 3.14 and 2 at 3.18 Å) [octahedron, angles 84 to 94°]", "Au": "6 Ba (2 at 3.20, 2 at 3.28 and 2 at 3.30 Å) [octahedron, angles 84 to 99°]"}, "lowest_mixture_of_other_formulas": [{"formula": "Ba3Pt", "space_group": "R-3", "share_of_atoms": 0.667, "formation_energy_eV_per_atom": -0.534, "structure_is_from": "our own calculations"}, {"formula": "BaAu", "space_group": "Pnma", "share_of_atoms": 0.333, "formation_energy_eV_per_atom": -0.756, "structure_is_from": "the Materials Project"}], "energy_above_that_mixture_meV_per_atom": 33}, "structure": {"cell": {"a": 9.325, "b": 18.365, "c": 7.915, "beta": 125.81}, "sites": [["Ba", "8f", 0.2392, 0.1822, 0.2489], ["Ba", "8f", 0.2375, 0.053, 0.7379], ["Pt", "4e", 0, 0.0684, 0.25], ["Au", "4e", 0, 0.5688, 0.25]], "relaxed_in": "r²SCAN+rVV10", "before_relaxation": {"source": "a calculated one from the Alexandria database", "space_group": "C2/c", "cell": {"a": 9.533, "b": 18.449, "c": 8.057, "beta": 125.91}, "sites": [["Ba", "8f", 0.2361, 0.1842, 0.2462], ["Ba", "8f", 0.2375, 0.0524, 0.7378], ["Pt", "4e", 0, 0.0697, 0.25], ["Au", "4e", 0, 0.5718, 0.25]]}}, "notes_on_the_results": {"notes": ["The strongest bonds, judged by their lengths, form layers, and the shortest contact between those is Ba–Ba at 4.59 Å.", "No lower state came from starting with parallel spins.", "The Ba–Ba contact of 4.59 Å isn't counted as a bond, but is at most 5% longer than the bonds in Ba metal, so the crystal's bonding may well be three-dimensional after all."]}, "run_times": {"relaxation_and_ground_state": ["The learned potential PET-MAD, first guess at the structure, which DFT may not use (12 atoms): 13 s on 4 vCPUs (AMD EPYC).", "Our DFT code, r²SCAN+rVV10 single point (12 atoms, 16 k-points, spin-polarised): 51 s on 4 vCPUs (AMD EPYC).", "Our DFT code, r²SCAN+rVV10 single point, 3 runs (12 atoms, 60 k-points, light settings): from 8 s to 47 s (spin-polarised) on 16 vCPUs (AMD EPYC), summing to 72 s.", "Our DFT code, r²SCAN+rVV10 relaxation, 2 runs (12 atoms): 21 s (189 k-points, 3 steps) and 24 s (64 k-points, 5 steps) on 16 vCPUs (AMD EPYC).", "Our DFT code, r²SCAN+rVV10 single point with band energies (12 atoms, 90 k-points, bands at 139 k-points): 36 s on 16 vCPUs (AMD EPYC).", "Our DFT code, r²SCAN+rVV10 single point with density of states (12 atoms, 40 k-points, 320-point k-mesh for the density of states): 17 s on 16 vCPUs (AMD EPYC).", "Our DFT code, r²SCAN+rVV10+SOC single point with density of states (12 atoms, 40 k-points, 320-point k-mesh for the density of states): 83 s on 16 vCPUs (AMD EPYC).", "Together these used 72 vCPU-minutes."]}}